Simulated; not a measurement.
{"formula": "Ca2YMgSe4", "space_group": "P2/m", "property": "relaxed structure and formation energy", "method": {"name": "r²SCAN", "program": "dft", "known_error": "On compounds other than oxides and halides in our tests, it missed measured formation enthalpies by 0.06 eV per atom and volumes by 1.6% on average. Its competing phases and elements may have used any of our builds. Put on one zero, their energies agreed within 0.13 meV per atom in nine of ten, but about one magnetic run in fifty ended in another state."}, "notes": ["A learned potential took the relaxation's first steps, and DFT finished it. No distortion of lower symmetry was looked for, except any that an order of spins or orbitals brings, so the crystal may be unstable against one.", "The hull is built from a list of measured and predicted phases of these elements, in the same method. Most of those were relaxed by a learned potential and then loosely by DFT, which in a few left the potential's cell as it was.", "In our tests the cohesive energies of 22 transition metals missed by 0.4 eV per atom on average, and a compound carries its elements' errors in proportion.", "The states at the Fermi level are averaged over about 0.1 eV.", "A label such as Ca1 counts that element's sites, in the structure's order.", "Through its 6 Se, Ca1 shares edges with 6 Ca, 4 Y and 2 Mg, and corners with 6 Mg. Through its 6 Se, Ca2 shares edges with 6 Ca, 2 Y and 4 Mg, and corners with 6 Y. Through its 6 Se, Y shares edges with 6 Ca, 2 Y and 4 Mg, and corners with 6 Ca. Through its 6 Se, Mg shares edges with 6 Ca, 4 Y and 2 Mg, and corners with 6 Ca.", "Our list of phases has no other structure of this formula, so none was compared."], "values": {"formation_energy_eV_per_atom": -1.983, "energy_above_hull_meV_per_atom": 63, "cohesive_energy_eV_per_atom": 4.5, "band_gap_eV": 0.0, "states_at_fermi_level_per_eV_per_atom": 0.26, "unenhanced_sommerfeld_coefficient_mJ_per_K2_per_mol_of_atoms": 0.62, "density_g_per_cm3": 4.39, "volume_Å3_per_atom": 24.09, "magnetic_order": "none", "dimensions_of_bonding": 3, "is_polar": false, "nearest_neighbours_Å": {"Mg–Se": 2.8, "Y–Se": 2.87, "Ca–Se": 2.9}, "neighbours": {"Ca1": "6 Se at 2.97 Å [CaSe₆ octahedron, angles 86 to 94°]", "Ca2": "6 Se (4 at 2.90 and 2 at 2.92 Å) [CaSe₆ octahedron, angles 87 to 93°]", "Y": "6 Se at 2.87 Å [YSe₆ octahedron, angles 87 to 93°]", "Mg": "6 Se (4 at 2.80 and 2 at 2.82 Å) [MgSe₆ octahedron, angles 87 to 93°]", "Se1": "1 Mg at 2.82 Å, 2 Y at 2.87 Å and 3 Ca (2 at 2.90 and 1 at 2.97 Å)", "Se2": "2 Mg at 2.80 Å, 1 Y at 2.87 Å and 3 Ca (1 at 2.92 and 2 at 2.97 Å)"}, "lowest_mixture_of_other_formulas": [{"formula": "CaSe", "space_group": "Fm-3m", "share_of_atoms": 0.5, "formation_energy_eV_per_atom": -2.324, "structure_is_from": "the Materials Project"}, {"formula": "Y5Se6", "space_group": "C2/m", "share_of_atoms": 0.275, "formation_energy_eV_per_atom": -2.145, "structure_is_from": "Alexandria"}, {"formula": "MgSe", "space_group": "P6_3mc", "share_of_atoms": 0.2, "formation_energy_eV_per_atom": -1.473, "structure_is_from": "the Materials Project"}, {"formula": "Mg", "share_of_atoms": 0.025}], "energy_above_that_mixture_meV_per_atom": 63}, "structure": {"cell": {"a": 7.085, "b": 4.062, "c": 7.102, "beta": 109.46}, "sites": [["Ca", "1a", 0, 0, 0], ["Ca", "1f", 0, 0.5, 0.5], ["Y", "1e", 0.5, 0.5, 0], ["Mg", "1g", 0.5, 0, 0.5], ["Se", "2m", 0.2592, 0, 0.7462], ["Se", "2n", 0.2675, 0.5, 0.2632]], "relaxed_in": "r²SCAN", "before_relaxation": {"source": "a calculated one from the Alexandria database", "space_group": "P2/m", "cell": {"a": 7.116, "b": 4.081, "c": 7.151, "beta": 109.51}, "sites": [["Ca", "1a", 0, 0, 0], ["Ca", "1f", 0, 0.5, 0.5], ["Y", "1e", 0.5, 0.5, 0], ["Mg", "1g", 0.5, 0, 0.5], ["Se", "2m", 0.2593, 0, 0.7465], ["Se", "2n", 0.2679, 0.5, 0.2634]]}}, "notes_on_the_results": {"notes": ["The formation energy is relative to fcc Ca, hcp Y (ferromagnetic in r²SCAN, unlike the real metal; the moments lower that metal by about 40 meV per Y atom), hcp Mg and trigonal Se.", "The MgSe in the mixture lies 11 meV per atom below a measured form, which is in space group Fm-3m (COD 9008673).", "No lower state came from starting with parallel or opposed spins."]}, "run_times": {"relaxation_and_ground_state": ["The learned potential PET-MAD, first guess at the structure, which DFT may not use (8 atoms): 11 s on 4 vCPUs (AMD EPYC).", "r²SCAN single point, 9 runs (8 atoms): from 12 s (168 k-points, light settings) to 25 s (168 k-points, spin-polarised, light settings) on 4 vCPUs (AMD EPYC), summing to 2.5 min.", "r²SCAN single point, 5 runs: from 10 s (8 atoms, 432 k-points) to 14 s (16 atoms, 100 k-points, spin-polarised, light settings) on 16 vCPUs (AMD EPYC), summing to 55 s.", "r²SCAN relaxation (8 atoms, 224 k-points, 4 steps): 12 s on 16 vCPUs (AMD EPYC).", "r²SCAN single point with band energies (8 atoms, 240 k-points, bands at 298 k-points): 70 s on 16 vCPUs (AMD EPYC).", "Together these used 47 vCPU-minutes."]}}